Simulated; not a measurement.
{"formula": "Bi4O7", "space_group": "P-1", "property": "Seebeck coefficient against doping and temperature", "of": {"carriers": "holes"}, "method": {"name": "Boltzmann equation at a constant relaxation time, on HSE06's bands with spin–orbit coupling, as our own script fitted them to its levels and r²SCAN's", "program": "The DFT code and BoltzTraP2 26.3.1"}, "notes": ["BoltzTraP2 interpolated the bands from 340 k-points that symmetry leaves distinct, and misses further points near the edges by about 1 meV.", "Each mass is that of one parabolic band with as many holes and the same conductivity or Seebeck coefficient.", "The values without an axis are for grains of all orientations side by side. In so low a symmetry the axes are the conductivity's principal ones, which are found anew at each doping and temperature.", "While one sign of carrier conducts, the coefficient depends on how the relaxation time changes with energy, and not on its length. The second set of values has scattering in proportion to the density of states, which in doped crystals missed measurements by more, nearly always falling short, and sometimes had the wrong sign.", "The highest power factor is sought among the dopings of 10¹⁷ to 10²¹ per cm³ that give the coefficient the carriers' own sign, and leave the Fermi level within 0.5 eV of the gap.", "Doping only moves the Fermi level in the static crystal's bands, which is crude at 10²¹ per cm³. Phonon drag and polarons are left out, and whether the crystal can be so doped or so heated isn't calculated.", "The remaining notes are on the crystal's structure and ground state.", "The gap in r²SCAN is typically 20 to 30% too narrow, by our tests."], "caution": "Some of these results are doubtful; see the notes after them.", "structure": {"cell": {"a": 6.768, "b": 7.008, "c": 7.817, "alpha": 72.69, "beta": 88.8, "gamma": 76.67}, "sites": [["Bi", "1a", 0, 0, 0], ["Bi", "1b", 0, 0, 0.5], ["Bi", "2i", 0.2631, 0.4889, 0.3807], ["Bi", "2i", 0.2739, 0.5193, 0.875], ["Bi", "2i", 0.4837, 0.0065, 0.7586], ["O", "2i", 0.1113, 0.9113, 0.7733], ["O", "2i", 0.1017, 0.6817, 0.535], ["O", "2i", 0.1063, 0.6836, 0.1304], ["O", "2i", 0.2861, 0.0463, 0.4372], ["O", "2i", 0.2844, 0.068, 0.0234], ["O", "2i", 0.4758, 0.3759, 0.6907], ["O", "2i", 0.4739, 0.3387, 0.132]], "relaxed_in": "r²SCAN", "starting_structure": "a measured one from the Crystallography Open Database"}, "values": {"net_doping_per_cm3": [1e+18, 1e+19, 1e+20, 1e+21], "seebeck_coefficient_microvolt_per_K": {"300 K": [707, 508, 311, 115], "600 K": [751, 552, 354, 151], "900 K": [775, 577, 378, 177]}, "seebeck_coefficient_with_scattering_by_density_of_states_microvolt_per_K": {"300 K": [652, 454, 260, 89], "600 K": [736, 538, 341, 150], "900 K": [779, 581, 383, 189]}, "seebeck_coefficient_by_axis_microvolt_per_K": {"best conducting": {"300 K": [706, 507, 309, 110], "600 K": [750, 552, 353, 151], "900 K": [776, 578, 379, 179]}, "second": {"300 K": [694, 496, 300, 111], "600 K": [745, 547, 348, 148], "900 K": [772, 574, 375, 175]}, "third": {"300 K": [729, 531, 332, 131], "600 K": [760, 562, 362, 156], "900 K": [775, 577, 378, 173]}}, "conductivity_over_relaxation_time_1e18_per_ohm_m_s": {"300 K": [0.0098, 0.098, 0.96, 8.1], "600 K": [0.0064, 0.064, 0.63, 5.5], "900 K": [0.0048, 0.048, 0.47, 4.2]}, "conductivity_over_relaxation_time_by_axis_1e18_per_ohm_m_s": {"best conducting": {"300 K": [0.016, 0.16, 1.6, 14], "600 K": [0.011, 0.11, 1.0, 9.0], "900 K": [0.0079, 0.079, 0.78, 6.9]}, "second": {"300 K": [0.0078, 0.078, 0.76, 6.0], "600 K": [0.0048, 0.048, 0.47, 4.0], "900 K": [0.0035, 0.035, 0.35, 3.1]}, "third": {"300 K": [0.0051, 0.051, 0.51, 4.8], "600 K": [0.0038, 0.038, 0.38, 3.4], "900 K": [0.0029, 0.029, 0.29, 2.6]}}, "fermi_level_below_the_valence_band_top_eV": {"300 K": [-0.15, -0.09, -0.03, 0.04], "600 K": [-0.36, -0.24, -0.12, 0.01], "900 K": [-0.58, -0.41, -0.23, -0.03]}, "conductivity_mass_in_electron_masses": {"300 K": [2.9, 2.9, 2.9, 3.5], "600 K": [4.4, 4.4, 4.4, 5.2], "900 K": [5.9, 5.9, 6.0, 6.7]}, "seebeck_mass_in_electron_masses": {"300 K": [5.2, 5.2, 5.2, 4.3], "600 K": [3.7, 3.7, 3.6, 3.1], "900 K": [3.0, 3.0, 2.9, 2.6]}, "highest_power_factor_over_relaxation_time_1e10_W_per_m_K2_s": {"300 K": 14, "600 K": 14, "900 K": 13}, "doping_at_that_power_factor_per_cm3": {"300 K": 4e+20, "600 K": 6e+20, "900 K": 8e+20}, "seebeck_coefficient_at_that_power_factor_microvolt_per_K": {"300 K": 187, "600 K": 196, "900 K": 197}, "gap_of_these_bands_eV": 2.14}, "ground_state": {"method": "r²SCAN", "program": "dft", "energy_above_hull_meV_per_atom": 0, "magnetic_order": "none"}, "notes_on_the_results": {"notes": ["The bands are r²SCAN's, corrected by a fit to HSE06's own levels at 37 k-points. Near the edges the fit misses a point that is left out of it by about 8 meV, on average.", "The bands have a gap of 2.14 eV, against a gap of 1.49 eV in r²SCAN with spin–orbit coupling.", "Within 0.3 eV of their top, the valence bands have maxima at a point near k = (0.22, −0.25, 0.02) (2 valleys), at a point near k = (0.22, 0.28, 0.04) (2 valleys, 0.02 eV lower) and at a point near k = (0, 0.35, 0.19) (2 valleys, 0.14 eV lower). Here k is in the reciprocal axes of the conventional cell. Near the valence band's top the fit misses one of HSE06's own levels by 27 meV, so a valley there may be only the fit's, and the holes' masses and coefficients may be well off. Valleys with a barrier of under 15 meV between them count as one."], "on_the_method": {"known_error": "In our only tests with gaps over 1 eV in r²SCAN, on three oxides and TiCoSb, whose gaps reach 2.2 eV, it fell short of all 14 measured coefficients, typically by a third."}}, "run_times": {"this_property": ["r²SCAN+SOC single point with band energies, 8 runs (22 atoms, 36 k-points): from 21 s (bands at 7 k-points) to 94 s (bands at 66 k-points) on 16 vCPUs, summing to 7.1 min.", "Gaussian-process model of a hybrid's correction to the bands, 3 runs: 2 s each on 4 vCPUs (AMD EPYC), summing to 6 s.", "HSE06+SOC single point with band energies, 4 runs (22 atoms, 12 k-points, light settings): from 88 s (bands at 6 k-points) to 2.2 min (bands at 9 k-points) on 32 vCPUs (AMD EPYC), summing to 7.5 min.", "BoltzTraP2, band interpolation and Boltzmann transport (22 atoms, 7 bands, 340 irreducible k-points): 7 s on 4 vCPUs (AMD EPYC).", "BoltzTraP2, band interpolation and search for valleys (22 atoms, 7 bands, 340 irreducible k-points): 4 s on 4 vCPUs (AMD EPYC).", "Together these used 5.9 vCPU-hours."]}}